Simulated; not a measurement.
{"subject": "Ge with C on 0.463% of the Ge sites (2.0×10²⁰ cm⁻³)", "series": ["Dopants on 0.463% of the Ge sites of Ge (2.0×10²⁰ cm⁻³)", "C in Ge"], "host": {"name": "Ge", "space_group": "Fd-3m", "conventional_vectors_ang": {"a": [5.676, 0.0, 0.0], "b": [0.0, 5.676, 0.0], "c": [0.0, 0.0, 5.676]}, "about": "Its lattice was relaxed beforehand in our DFT code, with r²SCAN. Its conduction edge is taken at L, whose valleys hold nearly all of its electrons, though at this lattice most of these methods put the valley at Γ a little lower.", "conduction_edge_at": "L", "valence_edge_at": "Γ"}, "cell": {"about": "One neutral dopant in a periodic cell with the undoped lattice, so the dopants form an ordered array, all of them substitutional, with no pairs, clusters or compensating defects. It doesn't show whether so much can be dissolved, or how much of it would be active in a real sample. In particular, one neutral dopant can't form a negative DX centre by taking another's electron.", "formula": "Ge215C", "nearest_dopants_apart_ang": 17.0, "vectors_ang": [[17.029, 0.0, 0.0], [0.0, 17.029, 0.0], [0.0, 0.0, 17.029]]}, "structure": {"method": "r²SCAN in VASP 6.6.1 (our patched build), on a k-mesh of 3×3×3, through Γ, with our own optimiser. PBEsol first relaxed 6 starts with no symmetry in a cell of 64 atoms: the dopant on its site, with its neighbours moved out or in, with a bond broken in either of two ways, and shaken. r²SCAN then relaxed the lowest few there, each with the symmetry that it nearly had, and the best once more with no symmetry and a bond stretched. The lowest, and up to three others that might be lower at this concentration, were then relaxed in this cell. A form with less symmetry is taken only if it's lower by about 0.03 eV. In r²SCAN, a dopant whose valence differs from the replaced atom's began with a moment, and unless one is given lost it, or was lower without it. A hybrid's own relaxation, which wasn't run, might trap a carrier that this leaves free.", "site": "Ge site, beside 4 Ge", "point_group": "-43m", "keeps_the_site's_symmetry": true, "dopant's_move_ang": 0.0, "bonds_ang": ["Ge 2.110", "Ge 2.110", "Ge 2.110", "Ge 2.110"], "the_replaced_atom's_bonds_ang": ["Ge 2.458", "Ge 2.458", "Ge 2.458", "Ge 2.458"], "atoms_near_the_dopant_ang": ["C 0.000 0.000 0.000", "Ge -1.218 -1.218 -1.218", "Ge -1.218 1.218 1.218", "Ge 1.218 -1.218 1.218", "Ge 1.218 1.218 -1.218", "Ge 0.011 2.765 2.765", "Ge -0.011 2.765 -2.765", "Ge -0.011 -2.765 2.765", "Ge 0.011 -2.765 -2.765", "Ge 2.765 0.011 2.765", "Ge 2.765 -0.011 -2.765", "Ge 2.765 2.765 0.011", "Ge 2.765 -2.765 -0.011", "Ge -2.765 -0.011 2.765", "Ge -2.765 0.011 -2.765", "Ge -2.765 2.765 -0.011", "Ge -2.765 -2.765 0.011"]}, "lattice_strain": {"method": "r²SCAN in VASP 6.6.1 (our patched build): the doped cell's stress, less the undoped cell's and corrected for the plane waves' cutoff and the forces left on its atoms, over the host's stiffness. This is the strain that would free the cell, to first order, averaged over the dopant's orientations. It includes the free carriers' own effect. The bands below are at the undoped lattice, and the gap's further change is the undoped host's under this strain, in r²SCAN.", "known_error": "Against measured lattices, for 17 dopants in Si, Ge, diamond, GaAs, GaSb and two oxides, the median error in the strain over the dopants' density was 0.25 Å³, or 9%, with every sign right, which passed our check. In those oxides, Nb's in SrTiO₃ was 1% too large, and Sn's in In₂O₃ 37% too small. It has no layered host.", "mean_linear_strain_percent": -0.177, "linear_strain_over_the_dopants'_density_ang3": -8.75, "gap's_further_change_eV": 0.018}, "bands": {"method": "Each method is a self-consistent run in VASP 6.6.1 (our patched build) on the structure above, with a Gaussian smearing of 0.08 eV and no spin–orbit coupling. Our own script unfolds its orbitals by projecting them on the host's Bloch states. A doped cell's band edge is where most of the weight of the host's edge state has gone, so the dopant's own states may lie in the gap beyond it. Where the dopant splits degenerate states, an edge or valley is the mean of those that fold onto one k-point of the cell. Changes are from the same cell with no dopant, and an edge's own shift is against the mean potential at the cores of the host's atoms beyond the dopant's neighbours. A share on an atom is that of the weight within all the atoms' spheres. Carriers count as free where over half of their orbital (or 35%, if that gives a whole number of them) lies on the host's few states nearest the edge, or nearly all on its nearest dozen, and the edge itself holds some. Two filled orbitals that share one such state evenly count as one. The plane waves reach 430 eV, with the PAW files C_GW and Ge_GW. The array folds host states near the conduction edge onto each other, and the dopant's self-consistent potential mixes them. The scattering potential is the root-mean-square matrix element between those that first become nearly level, about 0.03 eV from the edge and 1.11 Å⁻¹ apart, times the cell's volume. Where a second band is nearly level at the same wavevector, the mean includes the element with it too, which may be zero by symmetry. In the Born approximation the rate of scattering between them goes as its square. It isn't a mobility, and says nothing of scattering between other states. It's left out where the dopant mixes them strongly with further levels.", "known_error": "It missed our check on the differences between one host's dopants. In our tests on F in ZnO and Al in Si, a cutoff of 620 eV with finer grids moved the meta-GGAs' change of gap, Fermi level and mass by at most 1%. For Al in 54 atoms of Si, a finer k-mesh moved HSE06's by 3%, 1% and under 1%. The array's shape matters. For 147 dopants in two shapes of cell, scaled to one concentration, r²SCAN's change of gap differed by a median of 0.012 eV (28% of it), and for one in ten by over 0.04 eV, or more than its own size.", "r²SCAN, a meta-GGA": {"k_mesh": "3×3×3, through Γ", "spin": "It was run without spin.", "outcome": "It gives no free carriers.", "undoped_gap_eV": 0.448, "gap_change_eV": -0.025, "conduction_edge": {"shift_eV": -0.033, "weight_kept_percent": 97, "on_the_dopant_percent": 0.8, "split_between": [{"shift_eV": -0.116, "weight_percent": 22}, {"shift_eV": -0.008, "weight_percent": 74}]}, "valence_edge": {"shift_eV": -0.008, "weight_kept_percent": 99, "on_the_dopant_percent": 0.4}, "gap_between_the_cell's_filled_and_empty_bands_at_the_k_points_run_eV": 0.239, "next_valleys": [{"band": "conduction", "at": "Γ", "from_the_edge_when_undoped_eV": -0.061, "change_eV": -0.123}, {"band": "conduction", "at": "0.81 of the way from Γ to X", "from_the_edge_when_undoped_eV": 0.346, "change_eV": 0.022}], "conduction_band_at_the_level_that_one_electron_for_each_dopant_would_reach": {"slope_over_the_undoped_band's": 0.97, "at_each_pair_of_k_points": [0.97, 0.97], "with_only_the_seven_nearest_put_down_to_the_array": 0.96, "with_the_array's_own_slowing": 0.95, "weight_kept_percent": 90, "on_the_dopant_percent": 1.6, "mostly_in_its_shell": "s", "on_the_replaced_atom_when_undoped_percent": 0.5}, "scattering_potential_for_electrons_eV_ang3": 130.0, "notes": ["The cell's own gap is narrower than that between these edges, since other states lie between them.", "In this method the undoped conduction band has another state 0.06 eV further into the gap than the edge that is followed, and so a narrower gap than is given."]}, "TASK, a meta-GGA made for band gaps": {"k_mesh": "3×3×3, through Γ", "spin": "It was run without spin.", "outcome": "It gives no free carriers.", "undoped_gap_eV": 0.786, "gap_change_eV": -0.033, "conduction_edge": {"shift_eV": -0.041, "weight_kept_percent": 95, "on_the_dopant_percent": 1.0, "split_between": [{"shift_eV": -0.143, "weight_percent": 21}, {"shift_eV": -0.011, "weight_percent": 74}]}, "valence_edge": {"shift_eV": -0.007, "weight_kept_percent": 99, "on_the_dopant_percent": 0.4}, "gap_between_the_cell's_filled_and_empty_bands_at_the_k_points_run_eV": 0.531, "next_valleys": [{"band": "conduction", "at": "Γ", "from_the_edge_when_undoped_eV": -0.077, "change_eV": -0.145}, {"band": "conduction", "at": "0.81 of the way from Γ to X", "from_the_edge_when_undoped_eV": 0.439, "change_eV": 0.03}], "conduction_band_at_the_level_that_one_electron_for_each_dopant_would_reach": {"slope_over_the_undoped_band's": 0.96, "at_each_pair_of_k_points": [0.96, 0.96], "with_only_the_seven_nearest_put_down_to_the_array": 0.94, "with_the_array's_own_slowing": 0.93, "weight_kept_percent": 85, "on_the_dopant_percent": 2.1, "mostly_in_its_shell": "s", "on_the_replaced_atom_when_undoped_percent": 0.5}, "scattering_potential_for_electrons_eV_ang3": 160.0, "notes": ["The cell's own gap is narrower than that between these edges, since other states lie between them.", "In this method the undoped conduction band has another state 0.08 eV further into the gap than the edge that is followed, and so a narrower gap than is given."]}, "LAK, a meta-GGA made for gaps and bonding": {"k_mesh": "3×3×3, through Γ", "spin": "It was run without spin.", "outcome": "It gives no free carriers.", "undoped_gap_eV": 0.754, "gap_change_eV": -0.029, "conduction_edge": {"shift_eV": -0.036, "weight_kept_percent": 96, "on_the_dopant_percent": 0.9, "split_between": [{"shift_eV": -0.131, "weight_percent": 22}, {"shift_eV": -0.008, "weight_percent": 74}]}, "valence_edge": {"shift_eV": -0.006, "weight_kept_percent": 99, "on_the_dopant_percent": 0.4}, "gap_between_the_cell's_filled_and_empty_bands_at_the_k_points_run_eV": 0.581, "next_valleys": [{"band": "conduction", "at": "Γ", "from_the_edge_when_undoped_eV": 0.032, "change_eV": -0.176}, {"band": "conduction", "at": "0.81 of the way from Γ to X", "from_the_edge_when_undoped_eV": 0.301, "change_eV": 0.025}], "conduction_band_at_the_level_that_one_electron_for_each_dopant_would_reach": {"slope_over_the_undoped_band's": 0.96, "at_each_pair_of_k_points": [0.96, 0.95], "with_only_the_seven_nearest_put_down_to_the_array": 0.94, "with_the_array's_own_slowing": 0.92, "weight_kept_percent": 86, "on_the_dopant_percent": 2.1, "mostly_in_its_shell": "s", "on_the_replaced_atom_when_undoped_percent": 0.5}, "scattering_potential_for_electrons_eV_ang3": 150.0, "notes": ["The cell's own gap is narrower than that between these edges, since other states lie between them."]}, "no_result": {"HSE06": "It wasn't run in this cell."}, "agreement": "The methods agree on the number of free carriers. At the undoped lattice the gap narrows in r²SCAN, TASK and LAK."}, "run_times": ["PBEsol relaxation of a doped cell in VASP, 6 runs (64 atoms): 217 to 432 s each on 8 vCPUs (AMD EPYC).", "r²SCAN relaxation of a doped cell in VASP (64 atoms): 347 s on 16 vCPUs (AMD EPYC).", "r²SCAN relaxation of a doped cell in VASP, 2 runs (64 to 216 atoms): 1,123 to 4,944 s each on 32 vCPUs (AMD EPYC).", "r²SCAN bands of the doped cell in VASP (216 atoms): 4,432 s on 32 vCPUs (AMD EPYC).", "r²SCAN bands of the undoped cell in VASP (216 atoms): 2,633 s on 32 vCPUs (AMD EPYC).", "TASK bands of the doped cell in VASP (216 atoms): 1,994 s on 32 vCPUs (AMD EPYC).", "TASK bands of the undoped cell in VASP (216 atoms): 4,320 s on 32 vCPUs (AMD EPYC).", "LAK bands of the doped cell in VASP (216 atoms): 3,983 s on 32 vCPUs (AMD EPYC).", "LAK bands of the undoped cell in VASP (216 atoms): 3,701 s on 32 vCPUs (AMD EPYC).", "r²SCAN stress of the doped cell in VASP (216 atoms): 4,521 s on 32 vCPUs (Intel Xeon).", "r²SCAN stress of the undoped cell in VASP (216 atoms): 3,816 s on 32 vCPUs (AMD EPYC)."]}